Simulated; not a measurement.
{"formula": "TlAlV2O8", "space_group": "C2/m", "property": "orbital make-up of the electronic states", "method": {"name": "r²SCAN, with Löwdin's projections of the states", "program": "our DFT code", "known_error": "In our tests on 61 crystals, our DFT code and VASP agreed within 0.05 eV on a centre and 1 point on a share nine times in ten, but another choice of orbitals often changes a share by 10 to 60% of itself, and typically moves a centre by 0.1 eV, or by 0.3 for an early metal's d and 0.7 for a metal's p."}, "notes": ["Our DFT code projects the states on free atoms' orbitals, made orthogonal by Löwdin's method, and our own script averages over energy, so counts and shares are approximate.", "A shell's centre is the mean energy of the middle 80% of its filled states, over all its element's atoms, and its marks are the means around their 10% and 90% points. Its count includes its share of the bonds, so a formally empty shell has one too.", "What a shell has below the lowest energy that is counted, as in the 2s bands of N, O and F, is left out, so its count can be short.", "Energies are from the valence-band top, and states are counted down to −12 eV, or −17 for Tl 6s. A shell may have gaps between its marks, so its centre is a mean and needn't be a level. Weight in a distant band can pull a mark far out, and the centre too.", "The shares of the highest filled and the lowest empty state are means over any states that are degenerate with them. Those within 0.3 eV can differ, since a flatter band nearby can outweigh that state.", "The rest of the states lies in shells that aren't named, such as most elements' outer s, or in no orbital, as between the atoms. Most metals' empty p shells aren't projected on, so their neighbours' counts and shares take in part of that weight.", "These states are calculated without spin–orbit coupling, which would split Tl 6p.", "The remaining notes are on the crystal's structure and ground state.", "In our tests on thirteen oxides of pentavalent V, the gap in r²SCAN was from 13% narrower than the measured one to 30% wider, and more often wider."], "structure": {"cell": {"a": 8.366, "b": 5.608, "c": 6.435, "beta": 90.09}, "sites": [["Tl", "2a", 0, 0, 0], ["Al", "2c", 0, 0, 0.5], ["V", "4i", 0.3582, 0, 0.2691], ["O", "4i", 0.2213, 0, 0.4533], ["O", "4i", 0.2666, 0, 0.0393], ["O", "8j", 0.0254, 0.236, 0.7135]], "relaxed_in": "r²SCAN", "starting_structure": "a calculated one, made by putting other elements into a structure from the Materials Project or the Crystallography Open Database and relaxing it with the learned potential PET-OMat"}, "values": {"filled_shells": {"Tl 6s": {"electrons_per_atom": 0.7, "centre_eV": -5.52, "lower_mark_eV": -5.9, "upper_mark_eV": -2.7}, "Tl 6p": {"electrons_per_atom": 0.6, "centre_eV": -3.36, "lower_mark_eV": -4.5, "upper_mark_eV": -1.4}, "Al 3p": {"electrons_per_atom": 0.6, "centre_eV": -4.03, "lower_mark_eV": -5.0, "upper_mark_eV": -2.1}, "V 3d": {"electrons_per_atom": 2.9, "centre_eV": -3.15, "lower_mark_eV": -4.9, "upper_mark_eV": -1.6}, "O 2p": {"electrons_per_atom": 4.8, "centre_eV": -2.32, "lower_mark_eV": -4.7, "upper_mark_eV": -0.6}}, "shares_within_0.3_eV_of_the_valence_band_top_percent": {"O 2p": 96, "V 3d": 1, "the rest": 2}, "shares_within_0.3_eV_of_the_conduction_band_bottom_percent": {"Tl 6s": 34, "V 3d": 33, "O 2p": 22, "Tl 6p": 1, "the rest": 10}, "shares_of_the_highest_filled_state_percent": {"O 2p": 96, "V 3d": 1, "the rest": 3}, "shares_of_the_lowest_empty_state_percent": {"Tl 6s": 37, "V 3d": 35, "O 2p": 18, "Tl 6p": 1, "the rest": 10}}, "ground_state": {"method": "r²SCAN", "program": "our DFT code", "energy_above_hull_meV_per_atom": 0, "magnetic_order": "none"}, "run_times": {"this_property": ["Our DFT code, r²SCAN single point with density of states (12 atoms, 144 k-points, 1,296-point k-mesh for the density of states): 13 s on 16 vCPUs (AMD EPYC)."]}}